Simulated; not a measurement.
{"formula": "Ba2CeCu2Se5", "space_group": "C2/m", "property": "spin–orbit splittings at the band edges", "method": {"name": "r²SCAN with spin–orbit coupling", "program": "dft", "known_error": "In our tests on 11 semiconductors with no atom heavier than tellurium, r²SCAN's split-off energies were typically 5% under the measured ones (in Carrier and Wei, arXiv:cond-mat/0403409), while its gaps are usually too narrow, and its spin splittings have had only one test against measurement (Sakano et al., arXiv:1205.3005)."}, "notes": ["The bands, and so the gap, were made self-consistent with spin–orbit coupling, with no atom moved.", "The crystal has an inversion, which with time reversal keeps every level twofold, so no band's spins are split.", "Coordinates of k are in the reciprocal axes of the conventional cell.", "The remaining notes are on the crystal's structure and ground state.", "r²SCAN leaves the 4f electron of trivalent Ce at the Fermi level, which can make an insulator a metal. A partly filled 4f shell has several states in r²SCAN, and a calculation can end in one that is up to 0.1 eV per atom above the lowest.", "r²SCAN+rVV10 puts Cu's and Ag's filled d levels too high, so such a compound's gap is typically 0.6 to 1.1 eV too narrow, and can close."], "caution": "Some of these results are doubtful; see the notes after them.", "structure": {"cell": {"a": 14.029, "b": 4.232, "c": 9.673, "beta": 115.76}, "sites": [["Ba", "4i", 0.176, 0, 0.6983], ["Ce", "2a", 0, 0, 0], ["Cu", "4i", 0.4482, 0, 0.7092], ["Se", "2d", 0, 0.5, 0.5], ["Se", "4i", 0.1474, 0, 0.3137], ["Se", "4i", 0.3829, 0, 0.0638]], "relaxed_in": "r²SCAN+rVV10", "starting_structure": "a guess, made by putting other elements into another crystal's structure, and relaxing or resizing it with learned potentials"}, "values": {"r²SCAN_gap_without_the_coupling_eV": 0.27, "r²SCAN_gap_with_the_coupling_eV": 0.15, "valence_top_at": "Γ", "conduction_bottom_at": "near k = (0, 0.5, 0.08)", "valence_spin_splitting_meV": 0, "valence_spin_splitting_coefficient_α_eV_Å": 0, "conduction_spin_splitting_meV": 0, "conduction_spin_splitting_coefficient_α_eV_Å": 0}, "ground_state": {"method": "r²SCAN+rVV10", "program": "dft", "energy_above_hull_meV_per_atom": 0, "magnetic_order": "none"}, "notes_on_the_results": {"notes": ["In so narrow a gap the coupling may have inverted the bands, which this calculation doesn't check.", "Without the coupling, the conduction edge at the zone-boundary point k = (0.5, 0.5, 0) has three levels within 127 meV. With it, the second pair of levels there lies 201 meV higher than the first, and the third 322 meV higher. The closest fit to one threefold level has a split-off energy of 245 meV. That doesn't count as a value, since they may be unrelated f levels of Ce.", "Without the coupling, the valence edge isn't a threefold level that lies clear of the other bands, so it gets no split-off energy.", "The remaining notes are on the crystal's structure and ground state.", "Its Ce comes out tetravalent, with no moment, which is doubtful in a compound without N, O, F or Cl: in our tests Ce was trivalent in all 30 such compounds that had a gap and a measured structure, though most of their formulas ask for that. So the real crystal, if it exists, may have moments on Ce, and then a narrower gap or none, whatever the method's usual error."]}, "run_times": {"this_property": ["r²SCAN single point, 2 runs (10 atoms): 10 s (36 k-points) and 21 s (144 k-points) on 4 vCPUs (AMD EPYC).", "r²SCAN single point with band energies (10 atoms, 108 k-points, bands at 141 k-points): 17 s on 16 vCPUs (AMD EPYC).", "r²SCAN single point with band energies (10 atoms, 108 k-points, bands at 43 k-points): 25 s on 4 vCPUs (AMD EPYC).", "r²SCAN+SOC single point with band energies (10 atoms, 81 k-points, with a search for the band edges over many further k-points): 29 s on 16 vCPUs (Intel Xeon).", "Together these used 16 vCPU-minutes."]}}